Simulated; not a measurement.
{"formula": "Al2GeO4(OH)2", "space_group": "C2/c", "property": "electronic permittivity and Born charges", "method": {"name": "HSE06 perturbation theory, with the ions held, on the structure from r²SCAN", "program": "dft", "known_error": "In our tests of HSE06 on 19 crystals without moments, the electronic permittivity was typically 2% from the measured one, and at worst 35% too low, but no tested crystal was molecular or hydrogen-bonded."}, "notes": ["The indices and the reflectance, at normal incidence, hold well below the gap and above the vibrations, and the polarisability is by Clausius and Mossotti's relation. A single permittivity is a mean over directions, and the single index and the reflectance follow from the mean electronic permittivity. The principal indices are listed lowest first, and the birefringence is their spread.", "Tensors have x along a and y in the plane of a and b, and a Born tensor is that of the atom at its site's listed position, with a row for each direction of the field. An element's sites are numbered in the structure's order.", "The structure's stability wasn't tested in HSE06.", "The remaining notes are on the crystal's structure and ground state.", "The gap in r²SCAN is typically 20 to 30% too narrow, by our tests."], "caution": "Some of these results are doubtful; see the notes after them.", "values": {"electronic_permittivity": 2.89, "refractive_index": 1.7, "principal_refractive_indices": [1.69, 1.69, 1.72], "birefringence": 0.03, "reflectance_below_the_gap": 0.067, "electronic_polarisability_Å3_per_formula_unit": 9.03, "electronic_permittivity_tensor": [[2.95, 0, 0.03], [0, 2.86, 0], [0.03, 0, 2.86]], "born_charges_e": [{"site": "Al", "mean": 3.05, "tensor": [[3.03, 0.1, 0.02], [0.03, 2.99, -0.31], [-0.12, 0.16, 3.14]]}, {"site": "Ge", "mean": 3.37, "tensor": [[3.44, 0, -0.02], [0, 3.22, 0], [-0.01, 0, 3.47]]}, {"site": "O1", "mean": -1.93, "tensor": [[-1.6, 0.07, 0.16], [0.04, -2.13, 0.21], [0.19, 0.36, -2.06]]}, {"site": "O2", "mean": -1.54, "tensor": [[-1.7, 0.06, -0.2], [0, -1.54, -0.01], [-0.17, -0.13, -1.37]]}, {"site": "O3", "mean": -1.86, "tensor": [[-2.31, -0.52, -0.08], [-0.52, -1.44, 0], [-0.06, 0, -1.84]]}, {"site": "H", "mean": 0.59, "tensor": [[0.85, 0.09, 0.11], [0.06, 0.51, 0.01], [0.17, 0.01, 0.4]]}]}, "structure": {"cell": {"a": 5.324, "b": 8.405, "c": 8.954, "beta": 102.29}, "sites": [["Al", "8f", 0.0774, 0.134, 0.4139], ["Ge", "4e", 0, 0.778, 0.25], ["O", "8f", 0.0701, 0.0921, 0.91], ["O", "8f", 0.0955, 0.3492, 0.4594], ["O", "8f", 0.2284, 0.1552, 0.2376], ["H", "8f", 0.0664, 0.4039, 0.0505]], "relaxed_in": "r²SCAN", "starting_structure": "a calculated one from the Materials Project"}, "ground_state": {"method": "r²SCAN", "program": "dft", "energy_above_hull_meV_per_atom": 7, "magnetic_order": "none"}, "notes_on_the_results": {"notes": ["Those differ slightly, which adds to the error of any difference between the runs, and can by itself fail a check.", "The field's k-mesh was a little too coarse. So HSE06's response is corrected by two thirds of the change that r²SCAN shows from that mesh to a converged one, since HSE06's electronic permittivity changed by about that share in our tests. Uncorrected, the mean electronic permittivity is 2.88."]}, "run_times": {"this_property": ["HSE06 single point (22 atoms, 12 k-points): 8 s on 16 vCPUs (AMD EPYC).", "HSE06 DFPT permittivity and Born charges with their ground state (22 atoms, 12 k-points): 4.3 min on 16 vCPUs (AMD EPYC).", "r²SCAN DFPT permittivity and Born charges with their ground state (22 atoms, 12 k-points): 30 s on 16 vCPUs (AMD EPYC).", "r²SCAN DFPT permittivity and Born charges with their ground state (22 atoms, 48 k-points, further k-points of its own for the field's response): 17 s on 16 vCPUs (AMD EPYC).", "Together these used 84 vCPU-minutes."]}}